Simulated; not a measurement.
{"formula": "La2Rh3Sn5", "space_group": "Ibam", "property": "a calculation that gave no result", "of": {"calculation": "the Raman spectrum"}, "method": {"name": "the Raman spectrum, for the crystal as relaxed in r²SCAN", "program": "dft"}, "caution": "The crystal's structure or ground state is in some doubt; see the notes after the results.", "structure": {"cell": {"a": 10.927, "b": 12.909, "c": 6.456}, "sites": [["La", "8j", 0.2295, 0.3579, 0], ["Rh", "4a", 0, 0, 0.25], ["Rh", "8j", 0.1075, 0.6399, 0], ["Sn", "4b", 0.5, 0, 0.25], ["Sn", "8g", 0, 0.225, 0.25], ["Sn", "8j", 0.1642, 0.0891, 0]], "relaxed_in": "r²SCAN", "starting_structure": "a measured one from the Crystallography Open Database"}, "ground_state": {"method": "r²SCAN", "program": "dft", "energy_above_hull_meV_per_atom": 0, "magnetic_order": "antiferromagnetic", "kind_of_order_is_decided_in_this_method": false}, "notes_on_the_results": {"notes": ["It was stopped before it finished.", "The remaining notes are on the crystal's structure and ground state.", "Learned potentials relaxed some other structures of this formula and put them higher, and DFT didn't calculate them, so one may still be lower.", "The magnetic order is undecided, since the lowest states are too close to rank with confidence. DFT often gives a metal weak moments that the real one lacks, so this one's may not be real."]}, "run_times": {"this_calculation": ["r²SCAN finite-difference Γ-point phonons with their ground state, unfinished (40 atoms, 108 k-points, spin-polarised): 20 h on 16 vCPUs (Intel Xeon)."]}}